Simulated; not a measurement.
{"formula": "K2Al2Si3O10", "space_group": "Fdd2", "property": "piezoelectric response", "method": {"name": "r²SCAN, from the Berry phases and stresses of strained cells, the Born charges and the vibrations at Γ, at 0 K", "program": "dft", "known_error": "In our tests of r²SCAN on three crystals like wurtzite, d₃₃ was 2 to 20% from the measured one, and a soft crystal's coefficients, or those whose electrons' and atoms' parts largely cancel, can be much further off."}, "notes": ["The coefficients are the independent ones of one domain, in Voigt's notation, with x along a and y in the plane of a and b. e is for a held strain, and d for a free crystal. Both change sign in the inverted crystal.", "The remaining notes are on the crystal's structure and ground state.", "The gap in r²SCAN is typically 20 to 30% too narrow, by our tests."], "caution": "Some of these results are doubtful; see the notes after them.", "values": {"largest_longitudinal_e_C_per_m2": 0.94, "largest_longitudinal_d_pC_per_N": null, "largest_shear_d_pC_per_N": null, "size_of_hydrostatic_d_pC_per_N": null, "largest_longitudinal_g_mV_m_per_N": 140, "largest_thickness_coupling_k2_percent": null, "largest_shear_thickness_coupling_k2_percent": null, "largest_clamped_film_e31f_C_per_m2": 0.34, "largest_harvesting_figure_GPa": 1.4, "e_C_per_m2": {"e15": 0.46, "e24": -0.04, "e31": 0.0, "e32": 0.3, "e33": 0.94}, "d_pC_per_N": null, "elastic_constants_GPa": {"C11": 44.8, "C12": 31.9, "C13": 15.1, "C22": 56.4, "C23": 6.2, "C33": 78.0, "C44": 18.0, "C55": 16.4, "C66": 36.4}}, "structure": {"cell": {"a": 16.891, "b": 18.171, "c": 6.496}, "sites": [["K", "16b", 0.0504, 0.1836, 0], ["Al", "16b", 0.035, 0.0977, 0.4847], ["Si", "8a", 0, 0, 0.8671], ["Si", "16b", 0.1063, 0.4716, 0.7427], ["O", "16b", 0.0422, 0.0637, 0.7353], ["O", "16b", 0.0524, 0.1936, 0.476], ["O", "16b", 0.0613, 0.4193, 0.9046], ["O", "16b", 0.0671, 0.4613, 0.5121], ["O", "16b", 0.1015, 0.057, 0.3095]], "relaxed_in": "r²SCAN", "starting_structure": "a calculated one from the Materials Project"}, "ground_state": {"method": "r²SCAN", "program": "dft", "energy_above_hull_meV_per_atom": 23, "magnetic_order": "none"}, "notes_on_the_results": {"notes": ["Strain coefficients, for a free crystal, as calculated but too unsure to count: d₁₅ = 28.3, d₂₄ = −2.1, d₃₁ = −12.2, d₃₂ = 10.7 and d₃₃ = 13.5 pC/N.", "The longitudinal e is largest in size along c, at +0.94 C/m². Of that, +0.01 comes from the electrons with the atoms held, and +0.93 from the atoms' shifts, to which the vibration at 44 cm⁻¹ (93% K, by kinetic energy) gives +0.77.", "The coupling k² of a plate's longitudinal thickness vibration is too unsure to count as a result, since a strain or a vibration is so soft that a small error in its stiffness would change it by more than a quarter. A shear thickness vibration's k² is too unsure to count as a result, since a small error in the forces would change it by more than a quarter.", "In a film that its substrate holds in the plane, the transverse coefficient e₃₁,f, which is the charge on its faces for a stretch in the plane, is up to 0.34 C/m² in size, with the film's normal along (x, y, z) = (0.84, 0.00, 0.54). With that normal, e₃₁,f is −0.34 C/m² for a stretch along (x, y, z) = (−0.54, 0.00, 0.84), against +0.14 for one across that. Of the −0.34, −0.02 comes from the electrons with the atoms held, and −0.32 from the atoms' shifts, to which the vibration at 41 cm⁻¹ (73% K and 19% O, by kinetic energy) gives −0.48. The harvesting figure e₃₁,f²/ε is up to 1.4 GPa, with the normal along (x, y, z) = (0.00, 0.86, 0.51), where e₃₁,f is 0.31 C/m² in size and the film's relative permittivity is 7.6.", "The strain coefficients d are too unsure to count one by one, since together they would change by more than a quarter with C₁₁, C₂₂, … C₆₆ each 1 GPa stiffer and the vibrations stiffer by their likely error. Most of that change comes from the vibrations, the lowest of which is at 37 cm⁻¹. So stiffened, the largest longitudinal d would be 9.3 pC/N and the largest shear coefficient would be 17.8 pC/N. A plate's largest voltage coefficient g is less sensitive, and is 140 mV m/N in size, with the field along c. The hydrostatic coefficient is too unsure to count as a result, since a small error in the forces would change it by more than a quarter. The least principal strain coefficient for a field along the polar axis is too unsure to count as a result, since a small error in the forces would change it by more than a quarter.", "Those oversensitive figures came out as follows: the longitudinal k² 12.2%, the shear k² 10.7%, the largest longitudinal d 13.5 pC/N, the largest shear coefficient 28.3 pC/N, the hydrostatic coefficient 12.1 pC/N and the least principal strain coefficient −12.2 pC/N."]}, "run_times": {"this_property": ["r²SCAN DFPT Γ-point phonons, permittivity and Born charges with their ground state (34 atoms, 24 k-points, further k-points of its own for the field's response): 94 s on 16 vCPUs (AMD EPYC).", "r²SCAN single point with Berry-phase polarisation, 7 runs (34 atoms, 4×4×4 k-mesh): 12 to 34 s each on 16 vCPUs, summing to 2.1 min.", "Together these used 59 vCPU-minutes."]}}